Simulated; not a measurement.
{"material": "amorphous Ge₂₇Sb₂₂Te₅₁", "family": "selector and phase-change alloys", "design": {"base": "Te", "second": "Sb", "second_percent": 22, "third": "Ge", "third_percent": 27, "fourth": null, "fourth_percent": 0}, "nominal_atomic_percent": {"Ge": 27.0, "Sb": 22.0, "Te": 51.0}, "method": "One cell of this glass, which learned potentials quenched from the melt and DFT then relaxed. One cell's values scatter about the glass's. The melts were cooled under a load, which was chosen to bring six trial glasses near their measured densities. So fast a quench leaves more disorder than a real glass has, and the composition may really crystallise or unmix. VASP then calculated the cells in r²SCAN+rVV10 at one k-point, without spin. A cell counts as relaxed if no force is over 0.15 eV/Å. A learned potential proposes how the ions follow a strain or a field, and directions in which it slides are pinned. That can leave one cell's modulus a fifth too high. The moduli are Voigt's averages, an upper bound. Neighbours are counted within 0.4 Å of the sum of their covalent radii but not across four-membered rings, and their means are over the atoms. The mean bond length averages each kind of bond's median. The formation energy is from the elements' crystals and molecules, whose runs had their own cutoff and k-meshes, with no correction. The electrons' responses are plain r²SCAN's. The spectrum is of independent electrons on a finer mesh, with the empty bands raised by HSE06's shift. Tauc's line is fitted where α is 100,000 to 400,000 per cm. The index is at 1550 nm, from that spectrum alone. The index leaves out the defects' absorption, below the Tauc gap or under 0.25 eV in r²SCAN. A nearly gapless cell's index can be a fifth from the others'.", "check_against_measurements": {"summary": "Against measurements on chalcogenide films and glasses, this method's mean error, and its root-mean-square error in a change, were: density 3% low and 4% (32 cases, and 1 with no value); Young's modulus 14% low and 20% (32 cases); index 7% high and 11% (18 cases); dielectric constant κ 4% high and 24% (8 cases, and 2 with no value); Tauc gap 22% low and 29% (27 cases). Over amorphous materials of all sorts, they were 1% high and 2% for 50 bond lengths, and 1% high and 13% for 53 coordination numbers. Between like materials the Tauc gap did no better than predicting no change. There were too few cases to judge dielectric constant κ. No formation energy or thermal conductivity was compared.", "properties": {"density": {"bar": "met", "least_change_taken_as_resolved": "10%"}, "Young's modulus": {"bar": "missed, with an error in a change of 20%, against a bar of 13% and 44% for predicting no change", "least_change_taken_as_resolved": "22%"}, "refractive index": {"bar": "missed, with an error in a change of 11%, against a bar of 3.5% and 22% for predicting no change", "least_change_taken_as_resolved": "13%"}, "mean bond length": {"bar": "missed, with an error in a change of 2.7% among films, against a bar of 2% and 22% for predicting no change", "least_change_taken_as_resolved": "4%"}, "mean coordination number": {"bar": "missed, with an error in a change of 13% (15% among films), against a bar of 10% and 69% for predicting no change", "least_change_taken_as_resolved": "17%"}}, "failed": {"Tauc gap, between like materials": "an error in a change of 29%, against a bar of 9% and 24% for predicting no change"}}, "atoms_in_the_cell": {"Ge": 27, "Sb": 22, "Te": 51}, "density_g_per_cm3": 5.745, "youngs_modulus_gpa": 25.598, "mean_coordination": 2.9, "mean_bond_length_angstrom": 2.8, "formation_energy_ev_per_atom": 0.033, "refractive_index": 5.114, "tauc_gap_ev": 0.529, "bulk_modulus_gpa": 20.735, "shear_modulus_gpa": 9.889, "hse06_gap_between_levels_at_gamma_ev": 0.649, "failures": ["It gave no response to a field. The electrons didn't reach self-consistency."], "structure_from_the_learned_potential": {"cubic_cell_side_angstrom": 14.71, "positions_angstrom": {"Ge": [[13.324, 2.432, 8.074], [2.839, 9.902, 5.009], [6.057, 8.396, 13.17], [7.314, 0.334, 8.029], [10.711, 9.081, 12.297], [1.423, 2.461, 4.347], [10.045, 8.168, 1.551], [9.703, 14.652, 11.413], [1.69, 2.488, 14.376], [1.85, 8.871, 12.774], [3.24, 11.477, 1.573], [7.755, 11.251, 11.038], [3.795, 7.005, 7.04], [11.238, 4.413, 1.64], [10.644, 10.281, 8.291], [12.776, 9.382, 13.841], [13.921, 3.557, 4.041], [12.895, 7.208, 3.866], [7.254, 0.173, 5.483], [1.956, 6.341, 3.286], [8.544, 5.837, 14.238], [10.05, 3.245, 9.179], [1.541, 1.144, 6.42], [6.979, 4.98, 2.622], [10.519, 3.656, 5.574], [1.271, 1.273, 10.747], [13.793, 10.59, 10.325]], "Sb": [[3.175, 5.28, 10.602], [6.514, 4.246, 6.86], [3.673, 7.471, 1.482], [3.678, 11.663, 12.149], [14.434, 10.64, 6.582], [5.973, 6.626, 5.256], [8.393, 8.029, 6.012], [13.673, 12.949, 8.222], [5.975, 2.935, 13.787], [1.572, 10.093, 8.834], [13.841, 14.175, 13.832], [12.192, 13.41, 2.803], [9.818, 7.146, 10.567], [3.455, 13.981, 6.831], [9.167, 10.297, 3.354], [12.646, 2.962, 12.328], [4.766, 1.645, 2.877], [8.149, 12.562, 1.903], [13.337, 7.895, 10.414], [10.67, 12.451, 0.496], [11.799, 10.98, 4.369], [4.979, 13.949, 10.759]], "Te": [[4.683, 9.669, 3.156], [5.687, 0.461, 0.468], [1.922, 14.632, 13.351], [0.995, 7.226, 8.954], [2.057, 0.885, 2.409], [4.877, 1.503, 7.858], [1.409, 2.934, 8.316], [11.03, 6.467, 13.958], [14.331, 5.454, 2.175], [4.643, 4.227, 1.279], [14.329, 7.276, 13.161], [10.389, 0.315, 14.049], [1.549, 12.135, 4.849], [10.275, 6.199, 3.498], [11.175, 11.31, 10.65], [8.771, 2.509, 11.285], [5.377, 6.324, 9.114], [3.109, 4.422, 4.694], [5.218, 11.213, 14.475], [7.294, 13.622, 12.416], [13.896, 0.098, 5.999], [5.377, 9.814, 10.82], [14.559, 12.696, 1.469], [9.001, 5.264, 7.848], [13.189, 0.658, 10.693], [0.975, 8.047, 5.027], [7.588, 2.715, 4.635], [10.567, 1.501, 7.34], [7.371, 6.147, 11.888], [11.72, 2.246, 3.436], [10.718, 12.42, 6.838], [8.738, 3.538, 0.807], [9.219, 14.369, 3.759], [7.451, 10.659, 5.542], [1.636, 9.356, 0.779], [13.175, 4.726, 6.227], [8.595, 10.015, 13.518], [1.779, 13.355, 9.271], [5.243, 13.719, 4.247], [7.169, 7.358, 1.19], [12.226, 8.41, 7.53], [12.284, 4.492, 9.74], [6.271, 12.609, 8.601], [4.168, 2.726, 11.602], [12.696, 9.225, 2.007], [8.332, 9.03, 8.832], [4.12, 9.717, 7.291], [13.777, 2.071, 0.351], [0.629, 3.779, 12.044], [3.633, 6.663, 13.056], [14.463, 11.235, 12.762]]}}, "structure_relaxed_by_dft": {"cubic_cell_side_angstrom": 14.77, "positions_angstrom": {"Ge": [[13.371, 2.48, 8.198], [2.831, 9.867, 4.946], [6.256, 8.661, 13.448], [7.497, 0.093, 8.074], [10.778, 9.139, 12.301], [1.383, 2.4, 4.473], [10.342, 8.173, 1.508], [9.62, 0.002, 11.281], [1.567, 2.423, 14.579], [1.932, 8.934, 12.68], [3.311, 11.52, 1.631], [7.741, 11.38, 10.983], [3.812, 7.002, 7.052], [11.275, 4.439, 1.678], [10.575, 10.391, 8.281], [12.866, 9.602, 13.881], [13.956, 3.58, 4.2], [13.044, 7.166, 3.96], [7.365, 0.127, 5.463], [1.996, 6.305, 3.279], [8.652, 5.953, 14.3], [10.049, 3.308, 9.218], [1.537, 1.147, 6.598], [7.128, 5.009, 2.672], [10.575, 3.765, 5.674], [1.276, 1.428, 10.896], [13.757, 10.612, 10.163]], "Sb": [[3.053, 5.26, 10.701], [6.446, 4.227, 6.819], [3.641, 7.466, 1.373], [3.729, 11.691, 12.291], [14.565, 10.662, 6.565], [6.032, 6.652, 5.26], [8.446, 8.066, 6.064], [13.661, 12.959, 8.142], [5.922, 3.016, 13.894], [1.635, 10.18, 8.844], [13.974, 14.012, 13.79], [12.33, 13.439, 2.77], [9.741, 7.298, 10.507], [3.45, 13.978, 6.916], [9.219, 10.331, 3.205], [12.598, 2.764, 12.564], [4.693, 1.561, 2.916], [8.268, 12.655, 1.807], [13.409, 7.87, 10.415], [10.807, 12.594, 0.402], [11.835, 11.008, 4.312], [4.877, 13.99, 10.713]], "Te": [[4.706, 9.582, 3.123], [5.66, 0.528, 0.431], [1.952, 14.653, 13.473], [1.019, 7.287, 8.952], [1.953, 0.72, 2.577], [5.057, 1.348, 8.012], [1.388, 3.072, 8.429], [11.171, 6.528, 14.029], [14.457, 5.37, 2.211], [4.72, 4.264, 1.396], [14.409, 7.446, 13.181], [10.333, 0.376, 13.968], [1.547, 12.111, 4.775], [10.407, 6.27, 3.533], [11.181, 11.378, 10.639], [8.633, 2.541, 11.237], [5.27, 6.295, 9.209], [3.098, 4.381, 4.741], [5.328, 11.473, 14.598], [7.228, 13.754, 12.351], [13.929, 0.161, 6.004], [5.455, 9.835, 10.998], [14.642, 12.55, 1.411], [8.893, 5.276, 7.887], [13.284, 0.622, 10.783], [1.006, 7.986, 5.051], [7.577, 2.712, 4.626], [10.587, 1.576, 7.359], [7.401, 6.394, 11.967], [11.733, 2.327, 3.509], [10.737, 12.524, 6.834], [8.759, 3.587, 0.763], [9.324, 14.46, 3.67], [7.546, 10.675, 5.437], [1.729, 9.478, 0.634], [13.204, 4.77, 6.396], [8.671, 10.204, 13.547], [1.707, 13.408, 9.271], [5.314, 13.739, 4.24], [7.413, 7.463, 1.317], [12.068, 8.418, 7.598], [12.296, 4.488, 9.898], [6.191, 12.511, 8.6], [4.114, 2.711, 11.687], [12.962, 9.206, 2.187], [8.212, 9.158, 8.84], [4.087, 9.743, 7.27], [13.73, 1.828, 0.42], [0.509, 3.761, 12.293], [3.666, 6.695, 13.108], [14.622, 11.27, 12.562]]}}, "run_times": ["melt and quench on a learned NEP in LAMMPS, and an anneal on PET-MAD-S 1.6, 6 runs (100 atoms): 1,056 to 1,284 s each on 4 vCPUs (AMD EPYC).", "r²SCAN+rVV10 relaxation in VASP, 6 runs (100 atoms): 553 to 2,122 s each on 16 vCPUs (AMD EPYC, Intel Xeon).", "r²SCAN response to a field in VASP (100 atoms): 2,384 s on 16 vCPUs (AMD EPYC).", "r²SCAN+rVV10 force constants in VASP (100 atoms): 596 s on 16 vCPUs (AMD EPYC).", "r²SCAN+rVV10 elastic constants in VASP, 5 runs (100 atoms): 932 to 1,455 s each on 16 vCPUs (AMD EPYC, Intel Xeon).", "HSE06 levels in VASP, 4 runs (100 atoms): 183 to 254 s each on 16 vCPUs (AMD EPYC).", "r²SCAN optical spectrum in VASP, 4 runs (100 atoms): 362 to 651 s each on 16 vCPUs (AMD EPYC, Intel Xeon).", "r²SCAN response to a field in VASP, with no result, 3 runs: 64 to 7,663 s each on 16 vCPUs (AMD EPYC, Intel Xeon).", "r²SCAN+rVV10 elastic constants in VASP, with no result: 334 s on 16 vCPUs (Intel Xeon)."]}